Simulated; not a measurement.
{"material": "amorphous Si₁O₀.₈N₀.₈ on 4H-SiC", "family": "amorphous insulators on GaN and silicon carbide", "design": {"channel": "4H-SiC", "host": "Si", "guest": null, "share": 0.4, "nitrogen": 0.5}, "what": "one cell of amorphous Si₁O₀.₈N₀.₈", "formula": "N38O39Si48", "method": "Quenched from the melt with the learned potential PET-MAD, which also gave the vibrations, and relaxed with its cell in r²SCAN (our DFT code). The gap with vibrations is from one snapshot, so its difference from the gap at rest is noisy. A gap is at Γ. It passes over one filled level for every 20 anions, and up to as many empty ones that are spread over fewer than ten atoms. The optical permittivity is from r²SCAN in VASP.", "check_against_measurements": {"summary": "Barriers for holes were compared with 18 photoemission values from three groups, mostly of simple oxides on GaN. A change of insulator within one group's values was 0.63 eV off, against 1.03 eV for predicting no change, but among the metal oxides alone it was hardly better than predicting no change. Barriers for electrons failed the same check (1.6 eV off, no better than no change), and oxynitrides, the interface's own dipole and the other properties are unchecked.", "properties": {"barrier for holes": {"bar": "missed, with an error in a change of 0.63 eV, where 0.5 was allowed and predicting no change gives 1.03", "least_change_taken_as_resolved": "0.65 eV"}}, "failed": {"barrier for electrons": "an error in a change of 1.63 eV, against a bar of 0.50 and 1.60 for predicting no change"}}, "known_limit": "Against 12 measured cases on GaN and SiC, ten of this method's conduction edges were within about 0.8 eV, as often high as low. MgO's was about 3 eV too low, and that of an oxide of Al and Ti 1.5 eV too high. So a change in the barrier for electrons between insulators was no better than predicting none.", "caveats": ["By our own rule, a cell is partly crystallised if its cations' strongest Bragg peak is over half a perfect crystal's. Glassy ones have 0.15 to 0.4 of it, and some lie between.", "The hybrid's gaps of these glasses can miss those of real films by about 2 eV either way. Silica's is 9.9 eV against a measured 8.9 (Afanas'ev and Stesmans, 2000), and MgO's barriers on GaN are 2.3 eV for holes and 0.1 for electrons, against a measured 1.2 and 2.8 (Supardan and colleagues, 2019)."], "quench_ps": 13.8, "partly_crystallised": false, "density_g_cm3": 2.353, "optical_permittivity_zz": 2.744, "gap_ev": {"r2scan": 3.682, "hse06": 4.62, "dielectric_dependent_pbe0": 6.406, "dielectric_dependent_pbe0_with_vibrations": 6.502}, "cations": {"Si": {"anions_around": 3.979, "median_bond_angstrom": 1.69}}, "largest_force_left_ev_angstrom": 0.056, "structure_from_learned_potential": {"lattice_angstrom": [[12.071, 0.0, 0.0], [0.0, 12.071, 0.0], [0.0, 0.0, 12.071]], "sites_fractional": [["O", 0.5582, 0.8972, 0.1596], ["O", 0.3902, 0.6543, 0.2453], ["Si", 0.7325, 0.4392, 0.8882], ["O", 0.2754, 0.1494, 0.5117], ["Si", 0.9762, 0.4623, 0.9886], ["N", 0.2188, 0.3734, 0.4121], ["N", 0.929, 0.9922, 0.9676], ["Si", 0.336, 0.3971, 0.4892], ["Si", 0.7393, 0.2036, 0.4064], ["O", 0.1078, 0.4215, 0.7015], ["N", 0.6334, 0.1779, 0.4996], ["O", 0.1299, 0.5986, 0.3934], ["Si", 0.7445, 0.3991, 0.2797], ["Si", 0.7544, 0.6719, 0.5319], ["N", 0.2347, 0.2512, 0.7419], ["Si", 0.4698, 0.055, 0.8795], ["O", 0.3902, 0.7882, 0.081], ["Si", 0.8077, 0.7873, 0.3798], ["O", 0.3424, 0.5289, 0.405], ["Si", 0.0562, 0.9891, 0.7148], ["N", 0.893, 0.7058, 0.2912], ["O", 0.7784, 0.0272, 0.5826], ["N", 0.6856, 0.5041, 0.2101], ["Si", 0.9503, 0.319, 0.1923], ["N", 0.7433, 0.2946, 0.8748], ["N", 0.1457, 0.1047, 0.9416], ["Si", 0.3426, 0.2006, 0.3822], ["O", 0.9615, 0.234, 0.9268], ["N", 0.362, 0.9365, 0.5445], ["O", 0.4422, 0.0004, 0.7583], ["N", 0.9749, 0.3973, 0.5115], ["Si", 0.6022, 0.5037, 0.6622], ["Si", 0.8549, 0.9963, 0.8412], ["O", 0.0139, 0.1289, 0.3632], ["O", 0.0039, 0.2004, 0.1441], ["N", 0.1074, 0.5057, 0.978], ["Si", 0.281, 0.0138, 0.4638], ["Si", 0.1716, 0.3288, 0.2836], ["O", 0.7603, 0.0956, 0.3318], ["N", 0.1793, 0.0602, 0.7016], ["Si", 0.0189, 0.3469, 0.6334], ["O", 0.4793, 0.5629, 0.673], ["Si", 0.844, 0.9138, 0.6156], ["O", 0.1435, 0.0428, 0.2059], ["N", 0.5444, 0.1622, 0.9024], ["O", 0.0669, 0.7851, 0.4902], ["Si", 0.8338, 0.9891, 0.3065], ["N", 0.8337, 0.4912, 0.3437], ["Si", 0.6839, 0.8386, 0.1712], ["O", 0.6664, 0.4721, 0.7741], ["Si", 0.8924, 0.4915, 0.4652], ["O", 0.5777, 0.9801, 0.6001], ["Si", 0.3857, 0.6586, 0.3771], ["Si", 0.8953, 0.9262, 0.086], ["O", 0.2762, 0.4683, 0.8356], ["N", 0.6949, 0.6982, 0.1604], ["O", 0.0713, 0.6318, 0.157], ["N", 0.3466, 0.0574, 0.3458], ["N", 0.1999, 0.6825, 0.8444], ["N", 0.1973, 0.4575, 0.2204], ["N", 0.3329, 0.0123, 0.1109], ["Si", 0.3921, 0.6554, 0.1074], ["Si", 0.9929, 0.2563, 0.4356], ["O", 0.1542, 0.9739, 0.4505], ["O", 0.9253, 0.9286, 0.3954], ["N", 0.716, 0.677, 0.3962], ["Si", 0.1727, 0.8085, 0.8617], ["Si", 0.1461, 0.7335, 0.3966], ["N", 0.3231, 0.4129, 0.618], ["N", 0.9677, 0.0691, 0.7873], ["N", 0.4317, 0.2993, 0.4364], ["Si", 0.022, 0.0986, 0.2316], ["Si", 0.158, 0.5411, 0.1099], ["O", 0.3297, 0.086, 0.8963], ["Si", 0.2417, 0.3982, 0.7252], ["Si", 0.223, 0.5661, 0.9139], ["Si", 0.0338, 0.9157, 0.4784], ["N", 0.2651, 0.2218, 0.2616], ["O", 0.9716, 0.8149, 0.1031], ["O", 0.7487, 0.0694, 0.8695], ["N", 0.4488, 0.7909, 0.6546], ["O", 0.7637, 0.8973, 0.0771], ["N", 0.9193, 0.0088, 0.1979], ["N", 0.8815, 0.4486, 0.8866], ["Si", 0.6597, 0.0877, 0.6027], ["Si", 0.4639, 0.9324, 0.6485], ["O", 0.857, 0.5827, 0.554], ["Si", 0.2496, 0.018, 0.9928], ["Si", 0.7665, 0.6139, 0.2777], ["O", 0.4773, 0.9468, 0.9607], ["N", 0.8091, 0.8046, 0.5304], ["O", 0.1048, 0.7914, 0.2829], ["Si", 0.5746, 0.3057, 0.4739], ["N", 0.4757, 0.7028, 0.4729], ["N", 0.0337, 0.3251, 0.3105], ["N", 0.6645, 0.3195, 0.3633], ["O", 0.8592, 0.2341, 0.4567], ["N", 0.2804, 0.5901, 0.0489], ["O", 0.8271, 0.8969, 0.7519], ["O", 0.6557, 0.1653, 0.7095], ["N", 0.744, 0.8826, 0.2954], ["Si", 0.1862, 0.1806, 0.6222], ["Si", 0.5193, 0.6765, 0.6088], ["Si", 0.8824, 0.3087, 0.8456], ["N", 0.0725, 0.231, 0.5622], ["Si", 0.2727, 0.0786, 0.2233], ["N", 0.6538, 0.6337, 0.619], ["O", 0.5922, 0.4033, 0.5691], ["O", 0.0931, 0.8746, 0.7811], ["O", 0.8199, 0.2983, 0.2258], ["N", 0.9837, 0.9511, 0.6017], ["N", 0.2831, 0.7492, 0.4272], ["O", 0.225, 0.8917, 0.9525], ["Si", 0.0033, 0.7349, 0.2079], ["Si", 0.0048, 0.1053, 0.9216], ["N", 0.956, 0.4284, 0.1145], ["O", 0.5077, 0.5968, 0.0731], ["Si", 0.221, 0.136, 0.8197], ["Si", 0.3764, 0.7971, 0.5248], ["Si", 0.4464, 0.9097, 0.0853], ["Si", 0.2115, 0.5022, 0.3535], ["Si", 0.6399, 0.5796, 0.1006], ["Si", 0.6663, 0.1763, 0.8447], ["O", 0.9221, 0.305, 0.7179], ["O", 0.6845, 0.5165, 0.9864]]}, "structure_after_r2scan": {"lattice_angstrom": [[11.962, 0.119, -0.329], [0.119, 12.229, -0.223], [-0.329, -0.223, 12.096]], "sites_fractional": [["O", 0.5588, 0.8918, 0.1586], ["O", 0.3911, 0.6506, 0.2473], ["Si", 0.7286, 0.4366, 0.8846], ["O", 0.2781, 0.15, 0.5204], ["Si", 0.9748, 0.4545, 0.9896], ["N", 0.2183, 0.3805, 0.4183], ["N", 0.9296, 0.991, 0.9689], ["Si", 0.3364, 0.3949, 0.5019], ["Si", 0.7389, 0.2027, 0.4017], ["O", 0.1075, 0.4179, 0.7085], ["N", 0.6395, 0.1837, 0.4969], ["O", 0.1317, 0.6019, 0.394], ["Si", 0.7391, 0.3979, 0.277], ["Si", 0.7617, 0.6777, 0.5272], ["N", 0.2403, 0.252, 0.7503], ["Si", 0.4747, 0.0501, 0.8887], ["O", 0.3837, 0.7869, 0.0853], ["Si", 0.8081, 0.7865, 0.3752], ["O", 0.347, 0.5323, 0.4116], ["Si", 0.0608, 0.9904, 0.7156], ["N", 0.8931, 0.7014, 0.2904], ["O", 0.7755, 0.0327, 0.5902], ["N", 0.68, 0.5026, 0.206], ["Si", 0.9456, 0.3146, 0.1904], ["N", 0.7381, 0.2938, 0.8673], ["N", 0.149, 0.109, 0.9449], ["Si", 0.3417, 0.1986, 0.3899], ["O", 0.9586, 0.2326, 0.9255], ["N", 0.3574, 0.9372, 0.5495], ["O", 0.4512, 0.0012, 0.7631], ["N", 0.972, 0.3951, 0.5148], ["Si", 0.6112, 0.5117, 0.653], ["Si", 0.8591, 0.9945, 0.8366], ["O", 0.0156, 0.1305, 0.3606], ["O", 0.9959, 0.1939, 0.1423], ["N", 0.1036, 0.5, 0.9796], ["Si", 0.2795, 0.0164, 0.4667], ["Si", 0.1689, 0.3305, 0.2881], ["O", 0.7557, 0.0929, 0.3272], ["N", 0.1806, 0.0639, 0.7058], ["Si", 0.0171, 0.3438, 0.6363], ["O", 0.4874, 0.5725, 0.6561], ["Si", 0.8459, 0.9191, 0.6123], ["O", 0.1409, 0.0405, 0.2035], ["N", 0.5529, 0.1537, 0.9162], ["O", 0.0726, 0.7909, 0.4914], ["Si", 0.8322, 0.9872, 0.302], ["N", 0.8304, 0.4895, 0.3447], ["Si", 0.6854, 0.8328, 0.1631], ["O", 0.6677, 0.4764, 0.7687], ["Si", 0.8965, 0.494, 0.4659], ["O", 0.5705, 0.9908, 0.5901], ["Si", 0.3884, 0.6574, 0.3784], ["Si", 0.8913, 0.9233, 0.0817], ["O", 0.2767, 0.4701, 0.846], ["N", 0.6953, 0.693, 0.154], ["O", 0.064, 0.6264, 0.1572], ["N", 0.3442, 0.0571, 0.353], ["N", 0.1882, 0.6795, 0.8549], ["N", 0.1956, 0.4549, 0.2251], ["N", 0.3341, 0.0127, 0.116], ["Si", 0.3874, 0.6561, 0.111], ["Si", 0.9943, 0.2559, 0.4336], ["O", 0.1518, 0.9786, 0.4507], ["O", 0.9256, 0.9309, 0.3933], ["N", 0.7177, 0.6792, 0.391], ["Si", 0.1728, 0.8073, 0.8612], ["Si", 0.1465, 0.7347, 0.3976], ["N", 0.3257, 0.4099, 0.6311], ["N", 0.9714, 0.064, 0.792], ["N", 0.4312, 0.2983, 0.4451], ["Si", 0.0179, 0.0959, 0.2301], ["Si", 0.1543, 0.5365, 0.1148], ["O", 0.3338, 0.086, 0.9022], ["Si", 0.244, 0.3966, 0.7345], ["Si", 0.2147, 0.5647, 0.9215], ["Si", 0.0353, 0.919, 0.479], ["N", 0.2612, 0.2203, 0.2683], ["O", 0.9646, 0.8102, 0.1027], ["O", 0.752, 0.0709, 0.8533], ["N", 0.4634, 0.7985, 0.6521], ["O", 0.7588, 0.8911, 0.0693], ["N", 0.9143, 0.0066, 0.1961], ["N", 0.8763, 0.4432, 0.8862], ["Si", 0.6546, 0.0944, 0.6], ["Si", 0.4686, 0.9382, 0.6491], ["O", 0.8711, 0.5941, 0.5494], ["Si", 0.2534, 0.0203, 0.9932], ["Si", 0.7654, 0.6103, 0.2747], ["O", 0.4717, 0.9422, 0.9652], ["N", 0.8104, 0.8106, 0.5247], ["O", 0.1016, 0.7895, 0.2835], ["Si", 0.5782, 0.3089, 0.4694], ["N", 0.4847, 0.7106, 0.4682], ["N", 0.0311, 0.3234, 0.3114], ["N", 0.6617, 0.3181, 0.3573], ["O", 0.8612, 0.2335, 0.4515], ["N", 0.2726, 0.5894, 0.0577], ["O", 0.8333, 0.8943, 0.7457], ["O", 0.6321, 0.1683, 0.7085], ["N", 0.7464, 0.8798, 0.2881], ["Si", 0.189, 0.1803, 0.6281], ["Si", 0.5316, 0.6848, 0.6028], ["Si", 0.8779, 0.3048, 0.8412], ["N", 0.0748, 0.2315, 0.563], ["Si", 0.2698, 0.0782, 0.2271], ["N", 0.6671, 0.637, 0.6148], ["O", 0.6014, 0.411, 0.5598], ["O", 0.1022, 0.8735, 0.7706], ["O", 0.8144, 0.2996, 0.2186], ["N", 0.9841, 0.9574, 0.5994], ["N", 0.2859, 0.7497, 0.426], ["O", 0.228, 0.8958, 0.9494], ["Si", 0.998, 0.7315, 0.2069], ["Si", 0.005, 0.1051, 0.9275], ["N", 0.9608, 0.418, 0.1126], ["O", 0.5006, 0.5979, 0.0685], ["Si", 0.2231, 0.1402, 0.8258], ["Si", 0.3832, 0.802, 0.5219], ["Si", 0.442, 0.9058, 0.0875], ["Si", 0.215, 0.5043, 0.3583], ["Si", 0.6345, 0.5765, 0.096], ["Si", 0.6616, 0.1746, 0.8431], ["O", 0.9224, 0.301, 0.7169], ["O", 0.6772, 0.5112, 0.9826]]}, "run_times": ["r²SCAN and HSE06 on the channel's crystal in our DFT code (8 atoms): 8 s on 16 vCPUs (Intel Xeon).", "melt, quench and vibrations of the glass with PET-MAD, 6 runs (125 atoms): 1,807 to 3,124 s each on 4 vCPUs (AMD EPYC).", "r²SCAN relaxation of the glass in our DFT code, 5 runs (125 atoms): 89 to 434 s each on 16 vCPUs (AMD EPYC).", "levels of the glass in our DFT code, once with HSE06 and twice with dielectric-dependent PBE0, 5 runs (125 atoms): 281 to 481 s each on 16 vCPUs (AMD EPYC, Intel Xeon).", "r²SCAN relaxation of the glass in our DFT code, with no result: 279 s on 16 vCPUs (AMD EPYC).", "melt and quench of the insulator on the channel with PET-MAD, 10 runs (297 atoms): 744 to 2,793 s each on 16 vCPUs (AMD EPYC, Intel Xeon).", "r²SCAN relaxation of the stack in our DFT code, 10 runs (393 atoms): 163 to 406 s each on 16 vCPUs (AMD EPYC, Intel Xeon)."]}